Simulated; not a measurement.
{"formula": "CoSb2O6", "space_group": "P-31m", "property": "magnetic ordering temperature, exchange couplings and magnons", "method": {"name": "r²SCAN+U (U = 2.3 eV on Co) fit to collinear orders' energies, with a classical Monte Carlo", "program": "The DFT code and UppASD 6.0.2", "known_error": "On oxides and fluorides with a U it was mostly too low, and came within a quarter of the measured ordering temperature for 7 of 9 in our first test but only 1 of 11 in a second, where it gave 0.1 to 2 times the measured one, and it was far too high for a ferromagnetic iodide."}, "notes": ["These values belong to the calculated collinear order, which may well not be the real one, and another order would have others.", "The couplings are from the energies of collinear orders, with the relaxed crystal held. 18 runs were made, in cells of up to 36 atoms. The k-meshes have 24 to 48 points.", "The model leaves out anisotropy, which can hold a collinear order against a small gain.", "The Curie–Weiss temperature is much rougher than an ordering temperature, and can have the wrong sign where couplings compete.", "A coupling's neighbours are the number of such pairs that an atom of its first site has, on average.", "With the same couplings, quantum spins S would have mean-field and Curie–Weiss temperatures (S + 1)/S times as large as these classical ones.", "With a U the couplings and magnons may still be too strong. Classical spins order too low, which can hide that in the temperature.", "The values leave out spin–orbit coupling.", "The remaining notes are on the crystal's structure and ground state.", "In our tests on oxides, the gap in r²SCAN with a U missed measured ones by 0.5 eV on average, and was about as often too wide as too narrow.", "r²SCAN+U can choose the wrong magnetic order, or give one to a crystal that really has none."], "caution": "Some of these results are doubtful; see the notes after them.", "structure": {"cell": {"a": 5.193, "c": 4.481}, "sites": [["Co", "1a", 0, 0, 0], ["Sb", "2d", "1/3", "2/3", 0.5], ["O", "6k", 0.3516, 0, 0.263]], "relaxed_in": "r²SCAN+U (U = 2.3 eV on Co)", "starting_structure": "a calculated one from the Open Quantum Materials Database"}, "values": {"neel_temperature_K": null, "mean_field_temperature_K": null, "curie_weiss_temperature_K": -23, "model_keeps_the_order": false, "magnon_bandwidth_meV": null, "mean_spins_with_what_they_induce_μB": {"Co": 3.0}, "chief_couplings": [{"pair": "Co–Co", "distance_Å": 5.19, "neighbours": 6, "spins": "parallel", "J_meV": -0.06}, {"pair": "Co–Co", "distance_Å": 6.86, "neighbours": 6, "spins": "opposed", "J_meV": -0.91}, {"pair": "Co–Co", "distance_Å": 6.86, "neighbours": 6, "spins": "opposed", "J_meV": 0.01}, {"pair": "Co–Co", "distance_Å": 8.99, "neighbours": 6, "spins": "parallel", "J_meV": -0.02}]}, "ground_state": {"method": "r²SCAN+U", "program": "dft", "energy_above_hull_meV_per_atom": 82, "magnetic_order": "antiferromagnetic"}, "notes_on_the_results": {"notes": ["They are fitted to E = −Σ J e·e over pairs of unit vectors, so a positive J favours parallel spins. There are 6 couplings, out to 9.0 Å, which take in those of longer bonds. Of the couplings, 2 are too small to tell from none, and taken as none. The fit misses the energies by 0.01 meV per spin, where those energies span 5.4 meV per spin.", "All of one atom's couplings add up to: Co +4.91 meV. In such a sum each counts as positive where it favours this order. In the model, parallel spins lie 5.4 meV per spin above this order, with the structure held.", "Cooled in UppASD, the model ends in a spiral or canted state, 0.29 meV per spin below this order. That gain is 10.6% of the cooled state's energy. In that state the Co–Co pairs at 5.19 Å that are parallel in this order have a mean cosine of −0.50, and the Co–Co pairs at 6.86 Å that are opposed in this order have a mean cosine of −0.25.", "In a classical Monte Carlo (UppASD) the cooled state orders at 16 K, against 21 K in mean field. Since that state isn't the collinear order that was calculated, neither of its temperatures is given as a value.", "The remaining notes are on the crystal's structure and ground state.", "The crystal lies 82 meV per atom above another structure of this formula, a measured one (COD 1530639) in space group P4_2/mnm."]}, "run_times": {"this_property": ["r²SCAN+U single point, 6 runs (18 atoms, spin-polarised): from 9 s to 16 s (both of those: 48 k-points) on 4 vCPUs (AMD EPYC), summing to 81 s.", "r²SCAN+U single point, 12 runs (36 atoms, spin-polarised): from 12 s (30 k-points) to 17 s (24 k-points) on 16 vCPUs (AMD EPYC), summing to 2.8 min.", "UppASD, classical Heisenberg Monte Carlo temperature scan with the model's ground state (2 spins and 24 couplings per cell, supercells of some thousands of spins): 17 s on 16 vCPUs (Intel Xeon).", "Together these used 55 vCPU-minutes."]}}